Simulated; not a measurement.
{"formula": "Li(NH3)At", "space_group": "P2_1", "property": "spin–orbit splittings at the band edges", "method": {"name": "r²SCAN with spin–orbit coupling", "program": "dft", "known_error": "In our tests on 11 semiconductors with no atom heavier than tellurium, r²SCAN's split-off energies were typically 5% under the measured ones (in Carrier and Wei, arXiv:cond-mat/0403409), while its gaps are usually too narrow, and its spin splittings have had only one test against measurement (Sakano et al., arXiv:1205.3005)."}, "notes": ["The bands, and so the gap, were made self-consistent with spin–orbit coupling, with no atom moved.", "The remaining notes are on the crystal's structure and ground state.", "Nearly all the compounds of At from which the hull is built are copies of like elements' compounds, so a missing competing phase is likelier than usual.", "Spin–orbit coupling, left out unless a result names it, is strong in At. In our r²SCAN tests it raised four astatides' formation energies by 0.2 eV per At atom, lowered KAtF₄'s by as much, and narrowed the astatides' gaps by up to 0.9 eV.", "The gap in r²SCAN+rVV10 is typically 20 to 30% too narrow, by our tests.", "With spin–orbit coupling a gap in r²SCAN+rVV10 is usually too narrow, so it needn't be nearer the real one than the gap without."], "structure": {"cell": {"a": 4.663, "b": 6.009, "c": 7.603, "beta": 107.68}, "sites": [["Li", "2a", 0.1721, 0, 0.345], ["N", "2a", 0.0728, 0.7693, 0.1469], ["H", "2a", 0.1113, 0.615, 0.2045], ["H", "2a", 0.146, 0.2698, 0.9336], ["H", "2a", 0.1969, 0.7784, 0.0576], ["At", "2a", 0.35, 0.7818, 0.6996]], "relaxed_in": "r²SCAN+rVV10", "starting_structure": "a guess, made by putting other elements into another crystal's structure, with its cell estimated from like compounds, by learned potentials and a fit to DFT's volumes"}, "values": {"r²SCAN_gap_without_the_coupling_eV": 3.83, "r²SCAN_gap_with_the_coupling_eV": 3.04, "valence_top_at": "Γ", "conduction_bottom_at": "Γ", "valence_spin_splitting_meV": 2, "valence_spin_splitting_coefficient_α_eV_Å": 0.11, "conduction_spin_splitting_meV": 0, "conduction_spin_splitting_coefficient_α_eV_Å": "under 0.05"}, "ground_state": {"method": "r²SCAN+rVV10", "program": "dft", "energy_above_hull_meV_per_atom": 0, "magnetic_order": "none"}, "notes_on_the_results": {"notes": ["Without the coupling, the valence edge at Γ has three levels within 149 meV. With it, the second pair of levels there lies 137 meV lower than the first, and the third 692 meV lower. The closest fit to one threefold level has a split-off energy of 614 meV. That doesn't count as a value, since without the coupling another level lies 392 meV lower, and the coupling here may be strong enough to mingle the two.", "Without the coupling, the conduction edge isn't a threefold level that lies clear of the other bands, so it gets no split-off energy.", "Spins at the valence edge: the band's two branches lie 1.6 meV apart. The edge lies 0.007 Å⁻¹ from Γ, where time reversal makes them meet, and under 1 meV higher than the band there. Near Γ they part by 2αk, with a linear coefficient α of 0.11 eV Å along [1 0 0] and next to nothing across it. The spins keep mostly to one axis, along [1 0 2]. Their component along it makes up 99% of their squared length, with each direction of k weighted by its splitting squared. Rashba's pattern makes up 43% of the spins' squared length, with the same weights.", "Spins at the conduction edge: the band's two branches lie within 1 meV of each other. Near Γ they have no splitting that is linear in k, or one with a coefficient under 0.05 eV Å. The fit gives about 0.023, which is too small to be resolved here.", "The remaining notes are on the crystal's structure and ground state.", "The crystal's structure is within 0.1 Å of space group Cmc2_1."]}, "run_times": {"this_property": ["r²SCAN single point, 2 runs (12 atoms): 9 s (54 k-points) and 32 s (200 k-points) on 4 vCPUs.", "r²SCAN single point with band energies (12 atoms, 54 k-points, bands at 100 k-points): 7 s on 16 vCPUs (AMD EPYC).", "r²SCAN single point with band energies (12 atoms, 54 k-points, bands at 5 k-points): 11 s on 4 vCPUs (AMD EPYC).", "r²SCAN+SOC single point with band energies (12 atoms, 54 k-points, with a search for the band edges over many further k-points): 59 s on 16 vCPUs (AMD EPYC).", "Together these used 21 vCPU-minutes."]}}